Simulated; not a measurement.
{"formula": "As2SeS2", "space_group": "P2_1/c", "property": "point defect", "of": {"defect": "As vacancy", "site": ["As", "4e", 0.288, 0.673, 0.9832]}, "method": {"name": "HSE06 supercell at one k-point, with the atoms held where r²SCAN+rVV10 left them after a search in PBEsol, and corrected for its size", "program": "VASP 6.6.1, with our DFT code for the band gap and the permittivities, and pydefect 0.10.1 for the correction"}, "notes": ["Charges from +3 to −3 were calculated, in a supercell of 60 atoms whose images lie 9.5 Å apart. There, at one mean-value k-point, away from Γ, VASP relaxed 32 defect structures with PBEsol, and then, with r²SCAN+rVV10, the best at each charge that the defect held. A relaxation stops, often at its first step in the second functional, once it is predicted to gain under 4 meV more in the first or 8 meV in the second, and that gain is counted. One that runs out of steps may have up to 50 meV left. The size correction (after Kumagai and Oba) uses a static permittivity of 7.8 to 15.4 by axis. Of two sites it is on the one that is lowest at a charge of −3, by 0.24 eV in PBEsol. Its other charges were started only there, and on another site its levels may differ.", "Only the nearest neighbours are listed, so longer bonds may be left out.", "The remaining notes are on the crystal's structure and ground state.", "The gap in r²SCAN+rVV10 is typically 20 to 30% too narrow, by our tests."], "caution": "Some of these results are doubtful; see the notes after them.", "structure": {"cell": {"a": 4.483, "b": 9.459, "c": 11.922, "beta": 107.48}, "sites": [["As", "4e", 0.053, 0.1288, 0.2786], ["As", "4e", 0.288, 0.673, 0.9832], ["Se", "4e", 0.1803, 0.0825, 0.6633], ["S", "4e", 0.0603, 0.7044, 0.5987], ["S", "4e", 0.3688, 0.6313, 0.3831]], "relaxed_in": "r²SCAN+rVV10", "starting_structure": "a calculated one from the Materials Project"}, "values": {"host_band_gap_eV": 1.79, "stable_charges": [1, -1, -3], "transition_levels": [{"charges": "+1/-1", "above_valence_band_eV": 0.9, "below_conduction_band_eV": 0.89}, {"charges": "-1/-3", "above_valence_band_eV": 1.71, "below_conduction_band_eV": 0.08}]}, "ground_state": {"method": "r²SCAN+rVV10", "program": "our DFT code", "energy_above_hull_meV_per_atom": 20, "magnetic_order": "none"}, "notes_on_the_results": {"notes": ["VASP then ran HSE06 on seven of the defect's structures and on the perfect cell, with the atoms held. Those are the states that were stable in r²SCAN or might become so, and the hybrid hasn't tested any other charge. The valence-band top is the perfect cell's highest level, moved by r²SCAN's step from its k-point to the true top, and the gap of 1.8 eV is HSE06's by our DFT code.", "As the Fermi level rises through the gap, the defect's charge goes from +1 to −1, then −3. (+1/−1) lies 0.90 eV above the valence-band top and 0.89 eV below the conduction-band bottom. It takes more than one electron at once (negative U), and there the charge 0 lies 0.18 eV higher. (−1/−3) lies 1.71 eV above the valence-band top and 0.08 eV below the conduction-band bottom. It takes more than one electron at once (negative U), and there the charge −2 lies 0.30 eV higher.", "Counting from the valence-band top, the study from r²SCAN+rVV10's energies, in the same gap, has (+1/−1) at 0.91 eV; (−1/−3) at 1.53 eV.", "At a charge of −3, its 2 nearest S (at first 2.26 to 2.29 Å away) move about 0.2 Å outwards, and its nearest Se (at first 2.45 Å away) moves about 0.25 Å inwards. At a charge of −1, one S atom nearby moves 1.3 Å, and then has 1 Se at 2.21 Å and 1 As at 2.27 Å, while one other S atom moves 0.7 Å. At a charge of +1, one Se atom nearby moves 2.2 Å, into the empty site, and then has 2 S at 2.19 to 2.27 Å.", "At a charge of −1 or above, the vacancy's holes can bond the anions around it in many ways. So further starting structures brought those anions together, or moved one towards the empty site. The most promising new structures, if any, were also relaxed in r²SCAN+rVV10, and count where it finds them clearly lower. A still lower one isn't ruled out. That near the conduction-band bottom, and at so high a charge, (−1/−3) may not lie in the gap at all, given the error of the correction for the cell's size.", "The remaining notes are on the crystal's structure and ground state.", "The crystal's relaxation moved far from the starting structure.", "The crystal lies 20 meV per atom above another structure of this formula, one from our own calculations in space group P2_1/c too but with its atoms arranged differently."], "on_the_method": {"known_error": "This sort of defect wasn't checked systematically, but donors' levels deeper than 0.1 eV were 0.3 eV from measured ones on average, and anion vacancies' 0.5 eV."}}, "run_times": {"this_property": ["Our DFT code, r²SCAN single point (20 atoms, 20 k-points): 13 s on 4 vCPUs (AMD EPYC).", "Our DFT code, r²SCAN single point (20 atoms, 84 k-points): 14 s on 16 vCPUs (AMD EPYC).", "Our DFT code, r²SCAN single point with band energies, 2 runs (20 atoms, 20 k-points): 9 s (bands at 19 k-points) and 15 s (bands at 63 k-points) on 16 vCPUs (AMD EPYC).", "Our DFT code, HSE06 single point with band energies (20 atoms, 45 k-points, bands at 2 k-points): 3.9 min on 32 vCPUs (AMD EPYC).", "Our DFT code, r²SCAN single point with band energies (20 atoms, 48 k-points, bands at 4 k-points): 9 s on 16 vCPUs (AMD EPYC).", "Our DFT code, r²SCAN DFPT Γ-point phonons, permittivity and Born charges with their ground state (20 atoms, 48 k-points, further k-points of its own for the field's response): 2.5 min on 16 vCPUs (AMD EPYC).", "pydefect, finite-size charge corrections, 47 runs: 2 to 4 s each on 4 vCPUs, summing to 2.2 min.", "Its runs, timed or not, include those on the perfect crystal, and the semilocal search for the defect's structures."]}}